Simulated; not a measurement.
{"fragment": "Al(CH3CH(CH2)CH3)Br", "formula": "AlC4H9Br", "abbreviations": {"CH3CH(CH2)CH3": "isobutyl, C4H9"}, "face": "Al₃Sc(111)", "about": "Part of a network of reactions for the thermal atomic layer deposition of Al3Sc on itself. The slab was cut from the crystal at rev-vdW-DF2's lattice (a = 4.094 Å), and is 7.3 Å thick, with its lowest 50% of atoms held and Al and Sc outermost. In rev-vdW-DF2 it had the lowest surface energy of 9 endings of 5 low-index faces that aren't polar, each in its smallest cell, at chemical potentials midway between those of the film's equilibria with its two neighbouring solids. In rev-vdW-DF2's tests of this slab with Cl, CO and an adatom, a finer k-mesh than the energies' moved an energy of adsorption by up to 0.03 eV (2.3%), a wider cell (where the site was the same) by 0.04 eV (2.8%), and more held layers by 0.11 eV (7.6%), where the percentages are of those energies' mean size.", "method": "Plane-wave PAW DFT. rev-vdW-DF2 made the structures and vibrations, from starts that learned potentials proposed, and r²SCAN+rVV10, optB88-vdW and RPBE are single points on those structures. optB88-vdW is close kin to rev-vdW-DF2, so their agreement shows little, and RPBE has no dispersion, so it binds large fragments too weakly. A star marks what is adsorbed. Each fragment is alone in its cell on a clean face, where a film that grows is crowded and rough. Energies are electronic, with no zero-point energy unless they say so. The slab is Al48Sc16, with its lowest 32 atoms held, in a cell of 1.16 nm² by 25 Å, with a dipole correction. Its k-mesh is 2×2 shifted for structures and 3×3 shifted for energies, which are extrapolated from a Gaussian smearing of 0.2 eV. Each energy had a search for lower electronic states. rev-vdW-DF2's also tested for a magnet, and the other methods have spin only where it found one. Free molecules and solids were relaxed in rev-vdW-DF2 too, in cells and meshes of their own, and each method has one cutoff for them and the slab. Atoms count as bonded within 1.22 times the sum of their covalent radii plus 0.1 Å, and hollows of different stacking aren't told apart. Wavenumbers are with the slab held still, so by the reduced mass the stretch of a bond to one of its atoms is too low, by up to about half where that atom is much the lighter.", "search": "The learned potential PET-MAD relaxed 112 starts, which were made by docking it at random sites. It then tried 96 changes to the lowest. Another learned potential relaxed 144 more starts. DFT relaxed 5 of the proposed structures.", "known_errors": ["Against 9 binding energies of H, O and small molecules on Ru, Rh and Ir, derived from measurements, the mean absolute error was 0.33 eV (29% of the mean size) in rev-vdW-DF2, 0.49 (43%) in r²SCAN+rVV10, 0.33 (29%) in optB88-vdW and 0.29 (25%) in RPBE. In rev-vdW-DF2, all of them were too strong. RPBE's error is mostly that of NH₃ and two alkanes, which it binds too weakly or not at all. In rev-vdW-DF2, 7 differences between them of over 0.2 eV (0.61 on average) were 25% off, and 100% had the right sign. So rev-vdW-DF2 missed our pass mark (0.2 eV and 25%, with differences under 50% off and 85% right in sign). Trends between faces are barely tested. No measured case had a halogen, a precursor or a large ligand, or was on Mo or a compound.", "In all 26 whole reactions that were checked against tabulated enthalpies (of metal halides, carbonyls and RuO₄), all four methods put the way from the gaseous precursor to the film too far uphill, by a mean 1.6 to 1.9 eV a molecule (47% to 57% of the mean size). Their spread doesn't show this error, and how it's shared among the steps is unknown.", "A random 75 early fragments were searched again, about three times as hard and from another seed. In rev-vdW-DF2 that found a state over 0.1 eV lower (3% of a mean formation energy) in 6 of them, by at most 0.8 eV. The larger ones among them had had about 50 to 65 starts on PET-MAD, where later ones have 112."], "first_starts_that_became_something_else_on_PET-MAD": {"Al(CH3CH(CH2)CH3)* + Br*": 7}, "formation_energy_eV": {"reaction": "Al(solid) + HBr(g) + 4 CH4(g) → Al(CH3CH(CH2)CH3)Br* + 4 H2(g)", "rev-vdW-DF2": -0.03, "r²SCAN+rVV10": 0.18, "optB88-vdW": -0.26, "RPBE": 1.51, "range": "1.77 eV, 358% of their mean size (0.44 eV without RPBE)", "signs": "differ"}, "in_rev-vdW-DF2": {"bonded": "Al to 2 Al and 1 Sc; Br to 1 Sc", "bonds_to_the_slab_Å": {"Al1–Al(s)": [2.63, 2.67], "Al1–Sc(s)": [3.03], "Br2–Sc(s)": [2.77]}, "own_bonds_Å": {"Al1–Br2": 2.48, "Al1–C3": 1.99, "C3–C6": 1.54, "C6–C8": 1.53, "C6–C12": 1.53}, "bader_charge_e": -0.4, "bader_charges_e": {"Al1": 1.08, "Br2": -0.78, "C3": -0.66, "C6": 0.09, "C8": 0.0, "C12": 0.02}, "work_function_eV": {"clean": 4.43, "with_it": 4.21}, "d_band_centre_of_the_bonded_atoms_when_clean_eV": 1.95, "largest_move_of_a_slab_atom_Å": 0.23, "wavenumbers_cm-1": "33 38 44 61 74 96 101 131 175 207 237 257 277 342 368 480 578 655 782 913 932 940 995 1010 1144 1164 1182 1280 1306 1322 1361 1385 1414 1424 1440 1449 2784 2879 2908 2910 2956 2964 2978 3007 3008", "poses_and_their_eV_above_it_on_the_structures_mesh": [["Al to 2 Al and 1 Sc; Br to 1 Sc", 0.0], ["Al to 2 Al and 1 Sc; Br to 1 Sc", 0.03]], "structure_Å": "Al1 0.00 0.00 2.00; Br2 2.08 -1.07 2.80; C3 -1.16 0.40 3.57; H4 -1.72 1.33 3.35; H5 -0.46 0.65 4.39; C6 -2.13 -0.70 4.05; H7 -2.55 -0.37 5.02; C8 -3.32 -0.89 3.11; H9 -4.06 -1.59 3.54; H10 -2.96 -1.36 2.17; H11 -3.83 0.06 2.88; C12 -1.42 -2.03 4.28; H13 -2.10 -2.78 4.70; H14 -0.56 -1.92 4.97; H15 -1.03 -2.44 3.33; Sc(s) 2.04 -1.06 0.03; Al(s) -0.87 -1.19 -0.18; Al(s) 0.67 1.53 -0.08"}, "run_times": ["a search for a fragment's poses with the learned potential PET-MAD (79 atoms): 626 s on 16 vCPUs (Intel Xeon).", "relaxations with a learned potential, and not DFT (79 atoms): 14 s on one shared H100.", "rev-vdW-DF2 relaxation of a slab, 6 runs (64 to 79 atoms): 17 to 612 s each on 16 vCPUs (AMD EPYC, Intel Xeon).", "rev-vdW-DF2 single point on a slab, with a search for lower electronic states, 3 runs (64 to 79 atoms): 14 to 436 s each on 16 vCPUs (AMD EPYC, Intel Xeon).", "r²SCAN+rVV10 single point on a slab, with a search for lower electronic states, 2 runs (64 to 79 atoms): 59 to 85 s each on 16 vCPUs (AMD EPYC).", "optB88-vdW single point on a slab, with a search for lower electronic states, 2 runs (64 to 79 atoms): 23 to 69 s each on 16 vCPUs (AMD EPYC).", "RPBE single point on a slab, with a search for lower electronic states, 2 runs (64 to 79 atoms): 12 to 25 s each on 16 vCPUs (AMD EPYC).", "rev-vdW-DF2 force constants of an adsorbate by finite differences in the DFT code, 3 runs (79 atoms): 260 to 326 s each on 16 vCPUs (AMD EPYC)."]}